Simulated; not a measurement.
{"formula": "Ca2Co3O8", "space_group": "P-1", "property": "surface energy and band edges", "of": {"face": "(0 0 1)", "terminations": ["Ca, with 4 O at 1.31 Å beneath it as cut", "Ca, with 4 O at 1.30 Å beneath it as cut"]}, "method": {"name": "r²SCAN+U (U = 2.3 eV on Co) on a slab, with HSE06 for the band edges that are marked so", "program": "dft", "known_error": "Magnets with a gap are untested, and on ten faces of other crystals ionisation energies were on average 0.8 eV too low in r²SCAN and 0.4 eV off in HSE06, and up to 1.7 and 1.1 too low. No slab in those tests had a U."}, "notes": ["The slab was started in the crystal's magnetic order, and no other was tried at the face.", "The moments are sizes, for each element's outermost atoms, however deep those lie. Each is within a sphere whose radius is about 0.4 of its atom's shortest bond, so a change in that bond at the face changes the value by that alone.", "The cut breaks 21.4 Ca–O (2.32 to 2.43 Å) bonds per nm², for the two new faces together.", "The slab's two sides differ, so its energy and stress are their means, and any pair of numbers is in the order of the terminations.", "The slab is bare and stoichiometric. A learned potential (PET-OMat) chose its cut and starting positions, from which r²SCAN+U relaxed it, with its middle held. A reconstruction may have been missed.", "The remaining notes are on the crystal's structure and ground state.", "In our tests on oxides, the gap in r²SCAN with a U missed measured ones by 0.5 eV on average, and was about as often too wide as too narrow.", "r²SCAN+U can choose the wrong magnetic order, or give one to a crystal that really has none.", "With a U, an order of the d orbitals can distort a crystal far more than it really does."], "caution": "Some of these results are doubtful; see the notes after them.", "structure": {"cell": {"a": 4.899, "b": 5.729, "c": 6.114, "alpha": 116.89, "beta": 107.35, "gamma": 90.07}, "sites": [["Ca", "2i", 0.1725, 0.7216, 0.4505], ["Co", "1a", 0, 0, 0], ["Co", "2i", 0.4951, 0.2559, 0.0006], ["O", "2i", 0.1059, 0.6824, 0.8093], ["O", "2i", 0.1153, 0.1237, 0.8021], ["O", "2i", 0.4036, 0.0887, 0.1924], ["O", "2i", 0.4644, 0.5895, 0.2052]], "relaxed_in": "r²SCAN+U (U = 2.3 eV on Co)", "starting_structure": "a calculated one from the Materials Project", "slab": {"atoms": 52, "thickness_A": 20.6, "surface_cell": {"a": 4.9, "b": 5.73, "gamma": 90.1}}}, "values": {"mean_surface_energy_J_per_m2": 1.16, "ionisation_energy_eV": [3.06, 3.26], "electron_affinity_eV": [1.53, 1.73], "ionisation_energy_hse06_eV": [3.77, 3.95], "electron_affinity_hse06_eV": [1.16, 1.34], "mean_tensile_surface_stress_averaged_over_directions_N_per_m": -1.0, "outer_atoms_move_out_from_slab_middle_A": [{"Ca": -0.39}, {"Ca": -0.39}], "moment_within_spheres_of_topmost_atoms_μB": [{"Co": 0.9}, {"Co": 0.9}], "their_moment_within_spheres_in_the_crystal_μB": [{"Co": 0.87}, {"Co": 0.87}]}, "ground_state": {"method": "r²SCAN+U", "program": "dft", "energy_above_hull_meV_per_atom": 40, "magnetic_order": "ferrimagnetic", "kind_of_order_is_decided_in_this_method": false}, "notes_on_the_results": {"notes": ["In HSE06 the crystal and the slab may have their open shells in different states, so its band edges are less sure.", "In the slab's middle, the orbitals that have a U started from the crystal's own filling. Near its faces they went on from a thinner slab's, which had started from that too. The free atoms were slightly shaken. Some or all of the outer Co ions ended in another filling than the crystal's. The outer ions' other fillings weren't searched, and one may lie lower.", "The remaining notes are on the crystal's structure and ground state.", "The crystal's relaxation began in space group C2/m with 13 atoms in the primitive cell, and didn't keep that symmetry.", "Learned potentials relaxed some other structures of this formula and put them higher, and DFT didn't calculate them, so one may still be lower.", "The magnetic order is undecided, since the lowest states are too close to rank with confidence."]}, "run_times": {"this_property": ["The learned potential PET-OMat, first guess at the structure, which DFT may not use (13 atoms): 11 s on 4 vCPUs (AMD EPYC).", "The learned potential PET-OMat, screening and relaxations of candidate slabs, 4 runs: from 1.8 min (at most 96 atoms, 1 face) to 8.1 min (at most 96 atoms, 17 faces) on 16 vCPUs (AMD EPYC), summing to 14 min.", "r²SCAN+U relaxation in a fixed cell, 9 runs (spin-polarised): from 23 s (13 atoms, 100 k-points, 7 steps) to 3.8 min (52 atoms, 12 k-points, cell with vacuum, 6 steps) on 16 vCPUs (AMD EPYC), summing to 14 min.", "r²SCAN+U single point, 12 runs (spin-polarised): from 13 s (13 atoms, 100 k-points) to 1.7 min (52 atoms, 20 k-points, cell with vacuum) on 16 vCPUs (AMD EPYC), summing to 8.9 min.", "r²SCAN+U single point with band energies, 3 runs (20 k-points, spin-polarised, cell with vacuum): from 2.5 min (52 atoms, bands at 29 k-points) to 4.0 min (65 atoms, bands at 29 k-points) on 16 vCPUs (AMD EPYC), summing to 9.2 min.", "r²SCAN+U single point with band energies (13 atoms, 60 k-points, bands at 1 k-point, spin-polarised): 23 s on 4 vCPUs (AMD EPYC).", "HSE06 single point with band energies (13 atoms, 60 k-points, bands at 4 k-points, spin-polarised): 73 s on 16 vCPUs (AMD EPYC).", "HSE06 single point, with its SCF unconverged, 4 runs (39 atoms, 6 k-points, spin-polarised, cell with vacuum): 2.7 to 13 min each on 16 vCPUs (AMD EPYC), summing to 29 min.", "HSE06 single point (39 atoms, 9 k-points, spin-polarised, cell with vacuum): 37 min on 16 vCPUs (AMD EPYC).", "Together these used 30 vCPU-hours.", "These runs were for 3 cuts of its faces together."]}}